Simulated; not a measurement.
{"series": "the step X–H → bare X + H on a nearby anion (X is the site's own atom), at the dangling bonds in a stack of SiO₂ on strained Si₀.₇₅Ge₀.₂₅(001)", "what_changes": "the site", "about": "These values are gathered from the members' own records, and the series may have further members that aren't given here. A pair of members is compared in the methods that have both. The methods disagree on it if two put it in opposite orders, each by more than any stated margin, and it's otherwise too close to tell if one is within that margin. Signs are counted likewise. A percentage is null where the mean size is within the margin. Agreement between methods doesn't show that they're right.", "quantities": [{"quantity": "the barrier from the start, in eV", "methods_and_checks": ["Plane-wave PAW DFT, with waves that fade out about a cutoff of 510 eV and end at 561, the one k-point (¼, ¼, ¼) and 0.01 eV of Gaussian smearing. A learned potential proposed each route, and r²SCAN and HSE06 each relaxed its ends and its elastic band, unless a member's note says otherwise. The other hybrids are single points on HSE06's path, and the other functionals on r²SCAN's. Each member has its own lowest route, so the partner atoms can differ, as well as what the series changes. A route has a start and an end. Each is this route's own local minimum, with the reactants or the products side by side, and their lowest form can lie well under it. Against 10 measured activation energies of H₂'s reaction with dangling bonds and of the H's loss, with zero-point terms, HSE06 was 0.35 eV off on average (16% of their size). That missed our marks, but beat predicting no change between like cases. The others' mean misses were: HISS 0.36 eV (17%), r²SCAN 0.39 eV (18%). At the Si and Ge of a channel, its barriers counted from H₂ in the gas were on average 0.33 eV too low (21%), and its energies to free an H atom 0.48 eV too high (18%). Some of the measured barriers count from H₂ dissolved in the oxide, which could move that first error by 0.1 eV (6%) either way. Those are all in Si, SiGe, SiC or SiO₂, and no other material's, passivant's or step's energy was checked. On SiO₂ on strained Si₀.₇₅Ge₀.₂₅(001): The disorder of so small a cell leaves a built-in field of about 0.5 V/nm in the film, in HSE06, which shifts its levels with depth. The alloy's order has two planes of pure Si and two of half Ge in turn, which a trend with depth will follow. The three planes beside interface 2 have no Ge."], "members": [{"member": "a dangling bond on O, backed by one Si, at H115, 5.3 Å into the amorphous SiO₂ from interface 1, strained Si₀.₇₅Ge₀.₂₅(001) under SiO₂", "HSE06": 2.92, "HISS": 3.08, "r²SCAN": 2.89, "RPBE": 2.69}, {"member": "a dangling bond on Si, backed by three O, at H113, 3.6 Å into the amorphous SiO₂ from interface 2, strained Si₀.₇₅Ge₀.₂₅(001) under SiO₂", "HSE06": 3.75, "HISS": 4.07, "r²SCAN": 3.72, "RPBE": 3.47}, {"member": "a dangling bond on Si, backed by three Si, at H110, 0.8 Å into the Si₀.₇₅Ge₀.₂₅ from interface 2, strained Si₀.₇₅Ge₀.₂₅(001) under SiO₂", "note": "In r²SCAN the end lies under 0.03 eV below the top, and so is hardly a minimum.", "HSE06": 2.8, "HISS": 3.06, "r²SCAN": 2.78, "RPBE": 2.64}, {"member": "a dangling bond on Si, backed by two Si and one Ge (a centre of the Pb family), at H106, 0.9 Å into the Si₀.₇₅Ge₀.₂₅ from interface 1, strained Si₀.₇₅Ge₀.₂₅(001) under SiO₂", "HSE06": 2.02, "HISS": 2.28, "r²SCAN": 2.01, "RPBE": 1.77}, {"member": "a dangling bond on Si, backed by two Si and one Ge (a model of the Pb1 centre), at H109, 1.0 Å into the Si₀.₇₅Ge₀.₂₅ from interface 1, strained Si₀.₇₅Ge₀.₂₅(001) under SiO₂", "HSE06": 2.69, "HISS": 2.91, "r²SCAN": 2.8, "RPBE": 2.59}, {"member": "a dangling bond on Si, backed by two Si and one O, at H111, 0.7 Å into the Si₀.₇₅Ge₀.₂₅ from interface 2, strained Si₀.₇₅Ge₀.₂₅(001) under SiO₂", "HSE06": 3.23, "HISS": 3.5, "r²SCAN": 3.21, "RPBE": 2.98}], "agreement": {"margin": 0.05, "all methods": {"on_each_member's_sign": {"agree": 6, "disagree": 0}, "on_each_pair's_order": {"agree": 13, "disagree": 0, "too_close_to_tell": 2}}, "HISS against HSE06": {"on_each_member's_sign": {"agree": 6, "disagree": 0}, "on_each_pair's_order": {"agree": 14, "disagree": 0, "too_close_to_tell": 1}, "mean_difference": 0.248, "mean_absolute_difference_as_percent_of_the_mean_size": 8.6, "mean_absolute_difference_in_changes_between_members_as_percent_of_their_mean_size": 9.1}, "r²SCAN against HSE06": {"on_each_member's_sign": {"agree": 6, "disagree": 0}, "on_each_pair's_order": {"agree": 14, "disagree": 0, "too_close_to_tell": 1}, "mean_difference": 0.0, "mean_absolute_difference_as_percent_of_the_mean_size": 1.3, "mean_absolute_difference_in_changes_between_members_as_percent_of_their_mean_size": 7.3}, "RPBE against HSE06": {"on_each_member's_sign": {"agree": 6, "disagree": 0}, "on_each_pair's_order": {"agree": 13, "disagree": 0, "too_close_to_tell": 2}, "mean_difference": -0.212, "mean_absolute_difference_as_percent_of_the_mean_size": 7.3, "mean_absolute_difference_in_changes_between_members_as_percent_of_their_mean_size": 11.5}}}, {"quantity": "the reverse barrier, in eV", "methods_and_checks": ["Plane-wave PAW DFT, with waves that fade out about a cutoff of 510 eV and end at 561, the one k-point (¼, ¼, ¼) and 0.01 eV of Gaussian smearing. A learned potential proposed each route, and r²SCAN and HSE06 each relaxed its ends and its elastic band, unless a member's note says otherwise. The other hybrids are single points on HSE06's path, and the other functionals on r²SCAN's. Each member has its own lowest route, so the partner atoms can differ, as well as what the series changes. A route has a start and an end. Each is this route's own local minimum, with the reactants or the products side by side, and their lowest form can lie well under it. Against 10 measured activation energies of H₂'s reaction with dangling bonds and of the H's loss, with zero-point terms, HSE06 was 0.35 eV off on average (16% of their size). That missed our marks, but beat predicting no change between like cases. The others' mean misses were: HISS 0.36 eV (17%), r²SCAN 0.39 eV (18%). At the Si and Ge of a channel, its barriers counted from H₂ in the gas were on average 0.33 eV too low (21%), and its energies to free an H atom 0.48 eV too high (18%). Some of the measured barriers count from H₂ dissolved in the oxide, which could move that first error by 0.1 eV (6%) either way. Those are all in Si, SiGe, SiC or SiO₂, and no other material's, passivant's or step's energy was checked. On SiO₂ on strained Si₀.₇₅Ge₀.₂₅(001): The disorder of so small a cell leaves a built-in field of about 0.5 V/nm in the film, in HSE06, which shifts its levels with depth. The alloy's order has two planes of pure Si and two of half Ge in turn, which a trend with depth will follow. The three planes beside interface 2 have no Ge."], "members": [{"member": "a dangling bond on O, backed by one Si, at H115, 5.3 Å into the amorphous SiO₂ from interface 1, strained Si₀.₇₅Ge₀.₂₅(001) under SiO₂", "HSE06": 0.44, "HISS": 0.51, "r²SCAN": 0.45, "RPBE": 0.38}, {"member": "a dangling bond on Si, backed by three O, at H113, 3.6 Å into the amorphous SiO₂ from interface 2, strained Si₀.₇₅Ge₀.₂₅(001) under SiO₂", "HSE06": 1.29, "HISS": 1.38, "r²SCAN": 1.15, "RPBE": 1.18}, {"member": "a dangling bond on Si, backed by three Si, at H110, 0.8 Å into the Si₀.₇₅Ge₀.₂₅ from interface 2, strained Si₀.₇₅Ge₀.₂₅(001) under SiO₂", "note": "In r²SCAN the end lies under 0.03 eV below the top, and so is hardly a minimum.", "HSE06": 0.09, "HISS": 0.14, "r²SCAN": 0.03, "RPBE": 0.04}, {"member": "a dangling bond on Si, backed by two Si and one Ge (a centre of the Pb family), at H106, 0.9 Å into the Si₀.₇₅Ge₀.₂₅ from interface 1, strained Si₀.₇₅Ge₀.₂₅(001) under SiO₂", "HSE06": 0.08, "HISS": 0.13, "r²SCAN": 0.03, "RPBE": 0.03}, {"member": "a dangling bond on Si, backed by two Si and one Ge (a model of the Pb1 centre), at H109, 1.0 Å into the Si₀.₇₅Ge₀.₂₅ from interface 1, strained Si₀.₇₅Ge₀.₂₅(001) under SiO₂", "HSE06": 0.27, "HISS": 0.25, "r²SCAN": 0.3, "RPBE": 0.34}, {"member": "a dangling bond on Si, backed by two Si and one O, at H111, 0.7 Å into the Si₀.₇₅Ge₀.₂₅ from interface 2, strained Si₀.₇₅Ge₀.₂₅(001) under SiO₂", "HSE06": 0.7, "HISS": 0.75, "r²SCAN": 0.58, "RPBE": 0.59}], "agreement": {"margin": 0.05, "all methods": {"on_each_member's_sign": {"agree": 4, "disagree": 0, "too_close_to_tell": 2}, "on_each_pair's_order": {"agree": 13, "disagree": 0, "too_close_to_tell": 2}}, "HISS against HSE06": {"on_each_member's_sign": {"agree": 6, "disagree": 0}, "on_each_pair's_order": {"agree": 14, "disagree": 0, "too_close_to_tell": 1}, "mean_difference": 0.0483, "mean_absolute_difference_as_percent_of_the_mean_size": 11.5, "mean_absolute_difference_in_changes_between_members_as_percent_of_their_mean_size": 7.6}, "r²SCAN against HSE06": {"on_each_member's_sign": {"agree": 4, "disagree": 0, "too_close_to_tell": 2}, "on_each_pair's_order": {"agree": 14, "disagree": 0, "too_close_to_tell": 1}, "mean_difference": -0.055, "mean_absolute_difference_as_percent_of_the_mean_size": 14.3, "mean_absolute_difference_in_changes_between_members_as_percent_of_their_mean_size": 15.5}, "RPBE against HSE06": {"on_each_member's_sign": {"agree": 4, "disagree": 0, "too_close_to_tell": 2}, "on_each_pair's_order": {"agree": 13, "disagree": 0, "too_close_to_tell": 2}, "mean_difference": -0.0517, "mean_absolute_difference_as_percent_of_the_mean_size": 15.7, "mean_absolute_difference_in_changes_between_members_as_percent_of_their_mean_size": 13.5}}}, {"quantity": "the reaction energy, in eV", "methods_and_checks": ["Plane-wave PAW DFT, with waves that fade out about a cutoff of 510 eV and end at 561, the one k-point (¼, ¼, ¼) and 0.01 eV of Gaussian smearing. A learned potential proposed each route, and r²SCAN and HSE06 each relaxed its ends and its elastic band, unless a member's note says otherwise. The other hybrids are single points on HSE06's path, and the other functionals on r²SCAN's. Each member has its own lowest route, so the partner atoms can differ, as well as what the series changes. A route has a start and an end. Each is this route's own local minimum, with the reactants or the products side by side, and their lowest form can lie well under it. Against 10 measured activation energies of H₂'s reaction with dangling bonds and of the H's loss, with zero-point terms, HSE06 was 0.35 eV off on average (16% of their size). That missed our marks, but beat predicting no change between like cases. The others' mean misses were: HISS 0.36 eV (17%), r²SCAN 0.39 eV (18%). At the Si and Ge of a channel, its barriers counted from H₂ in the gas were on average 0.33 eV too low (21%), and its energies to free an H atom 0.48 eV too high (18%). Some of the measured barriers count from H₂ dissolved in the oxide, which could move that first error by 0.1 eV (6%) either way. Those are all in Si, SiGe, SiC or SiO₂, and no other material's, passivant's or step's energy was checked. On SiO₂ on strained Si₀.₇₅Ge₀.₂₅(001): The disorder of so small a cell leaves a built-in field of about 0.5 V/nm in the film, in HSE06, which shifts its levels with depth. The alloy's order has two planes of pure Si and two of half Ge in turn, which a trend with depth will follow. The three planes beside interface 2 have no Ge."], "members": [{"member": "a dangling bond on O, backed by one Si, at H115, 5.3 Å into the amorphous SiO₂ from interface 1, strained Si₀.₇₅Ge₀.₂₅(001) under SiO₂", "HSE06": 2.48, "HISS": 2.57, "r²SCAN": 2.44, "RPBE": 2.31}, {"member": "a dangling bond on Si, backed by three O, at H113, 3.6 Å into the amorphous SiO₂ from interface 2, strained Si₀.₇₅Ge₀.₂₅(001) under SiO₂", "HSE06": 2.46, "HISS": 2.69, "r²SCAN": 2.57, "RPBE": 2.29}, {"member": "a dangling bond on Si, backed by three Si, at H110, 0.8 Å into the Si₀.₇₅Ge₀.₂₅ from interface 2, strained Si₀.₇₅Ge₀.₂₅(001) under SiO₂", "note": "In r²SCAN the end lies under 0.03 eV below the top, and so is hardly a minimum.", "HSE06": 2.71, "HISS": 2.92, "r²SCAN": 2.76, "RPBE": 2.6}, {"member": "a dangling bond on Si, backed by two Si and one Ge (a centre of the Pb family), at H106, 0.9 Å into the Si₀.₇₅Ge₀.₂₅ from interface 1, strained Si₀.₇₅Ge₀.₂₅(001) under SiO₂", "HSE06": 1.93, "HISS": 2.15, "r²SCAN": 1.98, "RPBE": 1.74}, {"member": "a dangling bond on Si, backed by two Si and one Ge (a model of the Pb1 centre), at H109, 1.0 Å into the Si₀.₇₅Ge₀.₂₅ from interface 1, strained Si₀.₇₅Ge₀.₂₅(001) under SiO₂", "HSE06": 2.41, "HISS": 2.66, "r²SCAN": 2.5, "RPBE": 2.25}, {"member": "a dangling bond on Si, backed by two Si and one O, at H111, 0.7 Å into the Si₀.₇₅Ge₀.₂₅ from interface 2, strained Si₀.₇₅Ge₀.₂₅(001) under SiO₂", "HSE06": 2.53, "HISS": 2.74, "r²SCAN": 2.63, "RPBE": 2.39}], "agreement": {"margin": 0.05, "all methods": {"on_each_member's_sign": {"agree": 6, "disagree": 0}, "on_each_pair's_order": {"agree": 10, "disagree": 1, "too_close_to_tell": 4}}, "HISS against HSE06": {"on_each_member's_sign": {"agree": 6, "disagree": 0}, "on_each_pair's_order": {"agree": 10, "disagree": 1, "too_close_to_tell": 4}, "mean_difference": 0.202, "mean_absolute_difference_as_percent_of_the_mean_size": 8.3, "mean_absolute_difference_in_changes_between_members_as_percent_of_their_mean_size": 20.3}, "r²SCAN against HSE06": {"on_each_member's_sign": {"agree": 6, "disagree": 0}, "on_each_pair's_order": {"agree": 11, "disagree": 1, "too_close_to_tell": 3}, "mean_difference": 0.06, "mean_absolute_difference_as_percent_of_the_mean_size": 3.0, "mean_absolute_difference_in_changes_between_members_as_percent_of_their_mean_size": 22.0}, "RPBE against HSE06": {"on_each_member's_sign": {"agree": 6, "disagree": 0}, "on_each_pair's_order": {"agree": 12, "disagree": 0, "too_close_to_tell": 3}, "mean_difference": -0.157, "mean_absolute_difference_as_percent_of_the_mean_size": 6.5, "mean_absolute_difference_in_changes_between_members_as_percent_of_their_mean_size": 11.7}}}, {"quantity": "the top's height over the separated reactants, with the site neutral, any molecule in the gas and any carrier at the band edge of Si₀.₇₅Ge₀.₂₅, in eV", "methods_and_checks": ["Plane-wave PAW DFT, with waves that fade out about a cutoff of 510 eV and end at 561, the one k-point (¼, ¼, ¼) and 0.01 eV of Gaussian smearing. A learned potential proposed each route, and r²SCAN and HSE06 each relaxed its ends and its elastic band, unless a member's note says otherwise. The other hybrids are single points on HSE06's path, and the other functionals on r²SCAN's. Each member has its own lowest route, so the partner atoms can differ, as well as what the series changes. A route has a start and an end. Each is this route's own local minimum, with the reactants or the products side by side, and their lowest form can lie well under it. Against 10 measured activation energies of H₂'s reaction with dangling bonds and of the H's loss, with zero-point terms, HSE06 was 0.35 eV off on average (16% of their size). That missed our marks, but beat predicting no change between like cases. The others' mean misses were: HISS 0.36 eV (17%), r²SCAN 0.39 eV (18%). At the Si and Ge of a channel, its barriers counted from H₂ in the gas were on average 0.33 eV too low (21%), and its energies to free an H atom 0.48 eV too high (18%). Some of the measured barriers count from H₂ dissolved in the oxide, which could move that first error by 0.1 eV (6%) either way. Those are all in Si, SiGe, SiC or SiO₂, and no other material's, passivant's or step's energy was checked. On SiO₂ on strained Si₀.₇₅Ge₀.₂₅(001): The disorder of so small a cell leaves a built-in field of about 0.5 V/nm in the film, in HSE06, which shifts its levels with depth. The alloy's order has two planes of pure Si and two of half Ge in turn, which a trend with depth will follow. The three planes beside interface 2 have no Ge."], "members": [{"member": "a dangling bond on O, backed by one Si, at H115, 5.3 Å into the amorphous SiO₂ from interface 1, strained Si₀.₇₅Ge₀.₂₅(001) under SiO₂", "HSE06": 2.92, "HISS": 3.09, "r²SCAN": 2.89, "RPBE": 2.69}, {"member": "a dangling bond on Si, backed by three O, at H113, 3.6 Å into the amorphous SiO₂ from interface 2, strained Si₀.₇₅Ge₀.₂₅(001) under SiO₂", "HSE06": 3.75, "HISS": 4.07, "r²SCAN": 3.72, "RPBE": 3.47}, {"member": "a dangling bond on Si, backed by three Si, at H110, 0.8 Å into the Si₀.₇₅Ge₀.₂₅ from interface 2, strained Si₀.₇₅Ge₀.₂₅(001) under SiO₂", "note": "In r²SCAN the end lies under 0.03 eV below the top, and so is hardly a minimum.", "HSE06": 2.8, "HISS": 3.06, "r²SCAN": 2.78, "RPBE": 2.64}, {"member": "a dangling bond on Si, backed by two Si and one Ge (a centre of the Pb family), at H106, 0.9 Å into the Si₀.₇₅Ge₀.₂₅ from interface 1, strained Si₀.₇₅Ge₀.₂₅(001) under SiO₂", "HSE06": 2.02, "HISS": 2.28, "r²SCAN": 2.01, "RPBE": 1.76}, {"member": "a dangling bond on Si, backed by two Si and one Ge (a model of the Pb1 centre), at H109, 1.0 Å into the Si₀.₇₅Ge₀.₂₅ from interface 1, strained Si₀.₇₅Ge₀.₂₅(001) under SiO₂", "HSE06": 2.69, "HISS": 2.91, "r²SCAN": 2.8, "RPBE": 2.58}, {"member": "a dangling bond on Si, backed by two Si and one O, at H111, 0.7 Å into the Si₀.₇₅Ge₀.₂₅ from interface 2, strained Si₀.₇₅Ge₀.₂₅(001) under SiO₂", "HSE06": 3.23, "HISS": 3.5, "r²SCAN": 3.21, "RPBE": 2.98}], "agreement": {"margin": 0.05, "all methods": {"on_each_member's_sign": {"agree": 6, "disagree": 0}, "on_each_pair's_order": {"agree": 13, "disagree": 0, "too_close_to_tell": 2}}, "HISS against HSE06": {"on_each_member's_sign": {"agree": 6, "disagree": 0}, "on_each_pair's_order": {"agree": 14, "disagree": 0, "too_close_to_tell": 1}, "mean_difference": 0.25, "mean_absolute_difference_as_percent_of_the_mean_size": 8.6, "mean_absolute_difference_in_changes_between_members_as_percent_of_their_mean_size": 8.7}, "r²SCAN against HSE06": {"on_each_member's_sign": {"agree": 6, "disagree": 0}, "on_each_pair's_order": {"agree": 14, "disagree": 0, "too_close_to_tell": 1}, "mean_difference": 0.0, "mean_absolute_difference_as_percent_of_the_mean_size": 1.3, "mean_absolute_difference_in_changes_between_members_as_percent_of_their_mean_size": 7.3}, "RPBE against HSE06": {"on_each_member's_sign": {"agree": 6, "disagree": 0}, "on_each_pair's_order": {"agree": 14, "disagree": 0, "too_close_to_tell": 1}, "mean_difference": -0.215, "mean_absolute_difference_as_percent_of_the_mean_size": 7.4, "mean_absolute_difference_in_changes_between_members_as_percent_of_their_mean_size": 11.3}}}]}